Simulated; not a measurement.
{"formula": "Ag2Sc2US6", "space_group": "C2/m", "property": "magnetic ordering temperature, exchange couplings and magnons", "method": {"name": "r²SCAN fit to collinear orders' energies, with a classical Monte Carlo", "program": "The DFT code and UppASD 6.0.2", "known_error": "Our tests had too few crystals with such spins to give its error."}, "notes": ["These values belong to the calculated collinear order, which may well not be the real one, and another order would have others.", "The couplings are from the energies of collinear orders, with the relaxed crystal held. 17 runs were made, in cells of up to 44 atoms. The k-meshes have 20 to 50 points.", "The Curie–Weiss temperature is much rougher than an ordering temperature, and can have the wrong sign where couplings compete.", "With the same couplings, quantum spins S would have mean-field and Curie–Weiss temperatures (S + 1)/S times as large as these classical ones.", "The remaining notes are on the crystal's structure and ground state.", "A partly filled 5f shell has several states in r²SCAN, and a calculation can end in one that is up to 0.1 eV per atom above the lowest, with another gap and another ranking of the magnetic orders. An order of the 5f electrons can distort a crystal far more here than it really does: in our tests it strained a cubic one by 3.5%.", "The ground state's moments on uranium are the spins alone, without the orbital moments that spin–orbit coupling brings. The real moments on uranium, and their order, may be quite different, or they may vanish.", "r²SCAN puts the filled 5f levels of uranium too high and the empty ones too low, so the real gap may be much wider than r²SCAN's.", "r²SCAN can choose the wrong magnetic order, or give one to a crystal that really has none."], "caution": "Some of these results are doubtful; see the notes after them.", "values": {"neel_temperature_K": null}, "structure": {"cell": {"a": 6.728, "b": 11.523, "c": 6.537, "beta": 86.09}, "sites": [["Ag", "4i", -0.225, 0, 0.0499], ["Sc", "4h", 0, 0.3301, 0.5], ["U", "2c", 0, 0, 0.5], ["S", "4i", 0.3651, 0, 0.2875], ["S", "8j", 0.1608, 0.1718, 0.7171]], "relaxed_in": "r²SCAN", "starting_structure": "a calculated one from the Alexandria database"}, "ground_state": {"method": "r²SCAN", "program": "dft", "energy_above_hull_meV_per_atom": 21, "magnetic_order": "antiferromagnetic"}, "notes_on_the_results": {"notes": ["Because of the f moments of U, none of the figures below is given as a value.", "They are fitted to E = −Σ J e·e over pairs of unit vectors, so a positive J favours parallel spins. There are 7 couplings, out to 9.2 Å, which take in those of longer bonds. Of the couplings, 3 are too small to tell from none, and taken as none. The fit misses the energies by 0.04 meV per spin, where those energies span 1.4 meV per spin. So large a misfit could hide weak couplings that matter, so the results are rough. The spins are U 2.0 μB, by the orders' net moments. Spin–orbit coupling is left out, and the functional describes the f moments of U badly, so what follows may be far from the truth.", "The chief couplings in meV, each with the first atom's number of such neighbours and how their spins lie: U–U −0.07 (2 at 6.67 Å, parallel), −0.04 (2 at 6.67 Å, opposed), −0.60 (2 at 6.73 Å, opposed), −0.05 (2 at 9.06 Å, opposed).", "All of one atom's couplings add up to: U +1.25 meV. In such a sum each counts as positive where it favours this order. In the model, parallel spins lie 1.4 meV per spin above this order, with the structure held.", "Cooled in UppASD, the model ends in another collinear order, 0.06 meV per spin below this order. That gain is 9.0% of the cooled state's energy. In that state the U–U pairs at 6.67 Å that are parallel in this order have a mean cosine of −1.00, and the U–U pairs at 6.67 Å that are opposed in this order have a mean cosine of +1.00. The gain is under twice what the fit misses its own energies by, so it doesn't show which state is really lower.", "In a classical Monte Carlo (UppASD) the cooled state orders at 2.2 K, against 5.3 K in mean field. That state isn't the collinear order that was calculated. The Curie–Weiss temperature is −5.9 K for these classical spins."]}, "run_times": {"this_property": ["r²SCAN single point, 17 runs (spin-polarised): from 28 s (44 atoms, 24 k-points) to 2.9 min (44 atoms, 20 k-points) on 16 vCPUs (Intel Xeon), summing to 25 min.", "UppASD, classical Heisenberg Monte Carlo temperature scan with the model's ground state (2 spins and 8 couplings per cell, supercells of some thousands of spins): 28 s on 16 vCPUs (AMD EPYC).", "Together these used 6.7 vCPU-hours."]}}